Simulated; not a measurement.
{"title": "Selective deposition: binding and first reactions of Ru(tmm)(CO)₃ [tricarbonyl(trimethylenemethane)ruthenium] on Si₀.₅Ge₀.₅(100), with OH on each dimer's Si and H on its Ge, on alternate sides of the row", "notation": "A star marks what is bound to the surface. ·H marks a molecule or ligand that has taken up a hydrogen. tmm is trimethylenemethane and CO is carbonyl.", "series": [{"series": "Selective deposition: Ru(tmm)(CO)₃ [tricarbonyl(trimethylenemethane)ruthenium] on each surface", "what_changes": "the surface"}, {"series": "Selective deposition: each precursor on Si₀.₅Ge₀.₅(100), with OH on each dimer's Si and H on its Ge, on alternate sides of the row", "what_changes": "the precursor"}], "method": {"slab": "The slab was cut from the bulk crystal, with 7 atomic layers and an H-capped back. The lowest 2 layers and their H are held. The best arrangements from annealing with the learned potential PET-MAD-S were at most 0.01 eV lower in DFT. For this record DFT relaxed all but the 32 held atoms of the slab's 84 (Ge₂₈Si₂₈H₂₄O₄), in a periodic cell of 11.07 by 11.07 Å at 90° (1.22 nm²) that is 32.5 Å high.", "dft": "Plane-wave PAW DFT, with a cutoff of 540 eV (around which the plane waves fade out), a 2×2 mesh of k-points shifted from Γ by 0.5 and 0.5 of a step, Gaussian smearing of 0.01 eV and a dipole correction. Each gas is one molecule in a box, at the same cutoff. Structures were converged on r²SCAN+rVV10's own forces, to 0.03 eV/Å unless a doubt says otherwise, by our optimiser, in which a learned potential only chooses the next point. Each energy is then a single point with a search for lower electronic states, magnetic ones included. The values in HSE06-D3(BJ), optB88-vdW, rev-vdW-DF2 and ωB97M-V are such single points on r²SCAN+rVV10's structures, and not those methods' own minima or saddles. ωB97M-V was run only where r²SCAN+rVV10 gives the slab a gap of over 1.2 eV in all the states concerned.", "search_for_poses": "Poses of the whole molecule were proposed by the learned potential PET-MAD-S 1.6.0 and another learned potential, from 240 starts and by brief heating. DFT relaxed 7 of the lowest. The bound state is the lowest that stayed whole, of those and of the reactions' own starts, and a lower one may exist.", "search_for_reactions": "The sorts of reaction were chosen by rule, from the molecule's groups and the face's sites. Each was searched with the potential PET-MAD (PET-MAD-S 1.6, learned from r²SCAN without spin), with D3(BJ) added, from many docked starts at a few sites of each kind and from the lowest poses, by climbing from half-made bonds and by driving them. A second search with a learned potential proposed further paths. DFT followed the likeliest paths of the likeliest sorts, going by their tops and by how firmly their products are held. A product is its own path's, and a lower one may lie at another site. A saddle has a negative curvature in DFT, and was followed down on both sides. No barrier was searched for between the gas, the bound state and a path's own start. A lower path, or another reaction altogether, may exist.", "warnings": "The optimiser's points go through the program's interface for dynamics, which can warn of a trajectory's energy whenever the search jumps to an unrelated structure. A real change of electronic state at a given structure shows against its single point, and is then listed as a doubt.", "states": "All of these are r²SCAN+rVV10's, unless a key names another method. An atom's number is its place in the cell, and a bonded neighbour is any atom within about 1.3 times the sum of the covalent radii, which at a saddle can be a mere contact. Energies count from the surface before the step, with any arriving gas far away. An imaginary wavenumber is from DFT's curvature along a direction that the optimiser's model gave, so its size is a lower limit. Bader's charges are left out where their basins were doubtful, and on a slab with covalent bonds between like atoms, where their signs can mislead. Löwdin's are on another scale, and are too positive by the electrons that their orbitals miss, as their mean shows. A slab's gap and edges are those of the whole thin slab at its k-points, surface states and underside included, so they aren't the material's own. Those points omit Γ, so they can overstate even the slab's gap, and serve only to compare states. Where a molecule has no bound empty level, its LUMO is a state of its box. The dipole is the whole cell's, and is positive where its positive end is on top. Lists of vibrations hold the other atoms still, and so can give a smaller imaginary one. Positions are those of the molecule and the atoms that hold it, with the vacuum along +z."}, "known_errors": ["This method's transition states missed our check against measurements: r²SCAN+rVV10 put 18 of 19, mostly of small molecules on silicon and metals, lower against the gas than experiments do, and was off by 0.38 eV on average (76% of their mean size, or 3.7 decades in a rate at 250 °C), and rev-vdW-DF2 by 0.30 eV (59%). A second check judged r²SCAN+rVV10's mean errors by pass marks that we fixed beforehand. Its measurements are mostly of small molecules, and its desorptions mostly of weakly bound ones, near 200 K. The 55 free-energy barriers to desorption from metals were 22% off, mostly too high, which passes, but is no better than guessing one value for all (rev-vdW-DF2 was 30% off, mostly too low, and misses). Without Au and Ag r²SCAN+rVV10's error is 32%, which would miss. The 31 on bare oxides and graphite were 18% off, which passes (rev-vdW-DF2 was 29% off, and misses). The 20 prefactors of desorption were 1.5 decades off, mostly too high, which only just passes, but is no better than guessing one value for all. The 16 free-energy barriers to a first reaction on metals were 26% off, mostly too low, which misses (rev-vdW-DF2 was 26% off, mostly too low, and misses). The 14 free-energy barriers to a layer's decomposition on metals were 51% off, mostly too high, which misses, and is no better than guessing one value for all (rev-vdW-DF2 was 50% off, and misses). The worst was four times too high, in a perfect layer that left its fragments no free site, and 3 more layers gave no value. The 10 chances that a precursor reacts at a collision were 4.2 decades off, too high in 8, which misses, and is no better than guessing one value for all (rev-vdW-DF2 was 4.0 decades off, too high in 8, and misses). About half of those references are our estimates from the dose that saturates a face, whereas the calculation is for its best site. The 12 chances that H₂ or CH₄ reacts at a collision with a metal were 1.6 decades off, too high in 12, which passes (rev-vdW-DF2 was 1.0 decades off, too high in 10, and passes). The 43 full layers' densities were 27% off, which misses. On metals the outcome was right for 42 of 43 molecules that react on heating, and 18 of 27 that leave whole, which misses. Another 5 of its slowest cases hadn't ended. No rate was checked for a precursor of Mo, Ru or Hf, on a native oxide, or for any precursor on a layer.", "In r²SCAN+rVV10, 39 bound states moved by 0.02 eV on average (1% of the binding), and by 0.2 eV at most. The tops of 34 fastest reactions moved by 0.11 eV (11% of the barrier): four were lower by 0.1 to 0.5 eV, and three were higher, the worst by 0.8 and 1.2 eV. Once a slower reaction's top fell by 0.5 eV, which made it the fastest. Both searches share their potentials and their rules for sites, so they can miss the same path.", "Outside the rates, energies are electronic ones, extrapolated to no smearing, with no zero-point, thermal or entropy terms and no spin–orbit coupling. They hold for this slab and coverage, and the slab's size wasn't varied for this case.", "The face is one ideal slab, without steps, defects or impurities other than any that its description names, and it carries one such molecule in each cell.", "These are calculated steps on ideal slabs, and no forecast of whether or where a film grows, even where the methods agree. A rule that we built on such steps called 22 of 50 published cases of selective deposition rightly (44%), where always saying “no selectivity” gets 25."], "doubts": ["The alloy is one random arrangement, with each layer half Ge and every dimer Si–Ge, whereas Ge gathers at a real face."], "binding": {"value": {"quantity": "adsorption energy, which is negative where it binds. With its sign turned it's the barrier to desorption, if none lies in the way of adsorption", "eV": {"r²SCAN+rVV10": -0.63, "HSE06-D3(BJ)": -0.68, "optB88-vdW": -0.73, "rev-vdW-DF2": -0.56, "ωB97M-V": -0.61}, "agreement": "The slab's 5 methods with dispersion agree on the sign, and span 0.17 eV, or 27% of r²SCAN+rVV10's value."}, "relaxed_poses_above_the_lowest_in_r²SCAN+rVV10_eV": "0.00, 0.00, 0.02, 0.06, 0.12, 0.13, 0.14. These are the relaxations' own energies, before any search for a lower magnetic state.", "held_by": "2 hydrogen bonds between its O and the face's H", "shortest_distances_Å": {"its O to the face's H": 2.14}, "states": {"the surface alone": {"bonded_neighbours_Å": {"H74": "O73 0.96", "O82": "H83 0.96, Si55 1.66"}, "loewdin_charges_e": {"H74": 0.43, "O82": -0.74, "mean of all atoms": 0.04}, "gap_eV": {"r²SCAN+rVV10": 1.48, "HSE06-D3(BJ)": 1.89}, "band_edges_from_the_vacuum_eV": {"r²SCAN+rVV10": {"highest_filled": -4.72, "lowest_empty": -3.24}, "HSE06-D3(BJ)": {"highest_filled": -4.98, "lowest_empty": -3.09}}, "dipole_e_Å": 0.23}, "the free molecule": {"bonded_neighbours_Å": {"Ru85": "C98 1.91, C96 1.91, C100 1.91, C87 2.08, C86 2.24, C89 2.24, C88 2.24", "H92": "C88 1.08", "O97": "C96 1.14"}, "loewdin_charges_e": {"Ru85": 0.76, "H92": 0.21, "O97": -0.17, "mean of all atoms": 0.05}, "homo_lumo_gap_eV": {"r²SCAN+rVV10": 5.03, "HSE06-D3(BJ)": 5.85}}, "the bound molecule": {"bonded_neighbours_Å": {"H74": "O73 0.96", "O82": "H83 0.96, Si55 1.67", "Ru85": "C96 1.90, C100 1.91, C98 1.92, C87 2.08, C89 2.24, C86 2.25, C88 2.25", "H92": "C88 1.08", "O97": "C96 1.15"}, "loewdin_charges_e": {"H74": 0.42, "O82": -0.74, "Ru85": 0.78, "H92": 0.21, "O97": -0.22, "mean of all atoms": 0.04}, "gap_eV": {"r²SCAN+rVV10": 1.5, "HSE06-D3(BJ)": 1.91}, "dipole_e_Å": 0.12}}, "vibrations": {"method": "r²SCAN+rVV10, harmonic, with imaginary wavenumbers written as negative", "moving_atoms": "C7H8O4Ru", "zero_point_energy_less_the_reactants_eV": 0.03, "wavenumbers_per_cm": [3799, 3690, 3242, 3224, 3223, 3135, 3128, 3125, 2095, 2030, 1979, 1508, 1494, 1490, 1374, 1370, 1060, 1050, 1001, 976, 944, 927, 909, 874, 858, 831, 801, 797, 783, 650, 567, 557, 548, 491, 486, 479, 473, 466, 444, 438, 430, 394, 355, 353, 273, 227, 180, 150, 126, 114, 110, 103, 86, 83, 63, 54, 35, 32, 20, 15]}, "positions_Å": "Si55 11.61 10.61 15.07; O73 5.59 5.54 16.67; H74 5.85 6.41 17.01; O82 11.30 11.11 16.63; H83 11.84 11.84 16.93; Ru85 8.24 9.77 19.43; C86 7.03 11.61 19.87; C87 8.26 11.84 19.19; C88 8.30 11.36 17.84; C89 9.44 11.59 19.96; H90 6.96 11.84 20.93; H91 6.11 11.67 19.30; H92 9.25 11.38 17.31; H93 7.39 11.39 17.26; H94 10.40 11.63 19.46; H95 9.44 11.83 21.02; C96 6.84 8.79 18.62; O97 5.96 8.25 18.10; C98 8.16 9.01 21.19; O99 8.10 8.59 22.25; C100 9.71 8.74 18.77; O101 10.60 8.14 18.38"}, "reactions": [{"sort": "addition of the face's O–H to its tmm ligand and its Ru", "equation": "O–H* + Ru(tmm)(CO)₃ → O–Ru(CO)₃(tmm·H)*", "reacting_bonds": {"where_the_path's_search_began": "at an OH bonded to one Si, with that group's own hydrogen", "bonds_to_form": ["H80–C86", "Ru85–O79"], "bonds_to_break": ["O79–H80"], "bonds_free_to_break_or_stay": ["Ru85–C86"]}, "outcome": "One saddle was found on the path. Another proposed path has a saddle 0.30 eV lower in r²SCAN+rVV10, but was passed over, as its product was poorer or its other stages higher or not found. DFT relaxed another start to a lower form of the product than the path's end, and that gives the reaction energy. No way to it was joined.", "doubts": ["Some of these results are doubtful; see the notes after them."], "values": [{"quantity": "barrier, from the bound molecule to the highest saddle", "eV": {"r²SCAN+rVV10": 1.01, "HSE06-D3(BJ)": 1.1, "optB88-vdW": 0.96, "rev-vdW-DF2": 1.0, "ωB97M-V": 1.21}, "agreement": "The slab's 5 methods with dispersion span 0.25 eV, or 25% of r²SCAN+rVV10's value."}, {"quantity": "energy of the highest saddle, from the reactants apart", "eV": {"r²SCAN+rVV10": 0.38, "HSE06-D3(BJ)": 0.43, "optB88-vdW": 0.23, "rev-vdW-DF2": 0.44, "ωB97M-V": 0.6}, "agreement": "The slab's 5 methods with dispersion agree on the sign, and span 0.37 eV, or 97% of r²SCAN+rVV10's value."}, {"quantity": "reaction energy with all the products on the surface, from the reactants apart", "eV": {"r²SCAN+rVV10": -0.95, "HSE06-D3(BJ)": -0.91, "optB88-vdW": -1.04, "rev-vdW-DF2": -0.79, "ωB97M-V": -0.99}, "agreement": "The slab's 5 methods with dispersion agree on the sign, and span 0.25 eV, or 26% of r²SCAN+rVV10's value."}], "notes": ["Where two minima follow each other on the path, the saddle between them wasn't located. They can differ in conformation or in bonding."], "states": [{"state": "the path's start", "is": "a minimum", "energy_eV": -0.54, "lengths_Å": {"H80–C86": 3.2, "Ru85–O79": 3.97, "O79–H80": 0.96, "Ru85–C86": 2.24}, "bonded_neighbours_Å": {"O79": "H80 0.96, Si53 1.66", "H80": "O79 0.96", "Ru85": "C96 1.90, C98 1.91, C100 1.91, C87 2.08, C88 2.24, C86 2.24, C89 2.25", "C86": "H90 1.08, H91 1.08, C87 1.43, Ru85 2.24"}, "loewdin_charges_e": {"O79": -0.74, "H80": 0.41, "Ru85": 0.77, "C86": -0.46, "mean of all atoms": 0.04}, "gap_eV": {"r²SCAN+rVV10": 1.5, "HSE06-D3(BJ)": 1.91}, "dipole_e_Å": 0.54}, {"state": "the saddle", "is": "a saddle", "energy_eV": 0.38, "lengths_Å": {"H80–C86": 1.86, "Ru85–O79": 2.64, "O79–H80": 0.99, "Ru85–C86": 3.12}, "angles_deg": {"O79–H80–C86": 161, "Ru85–C86–H80": 59, "H80–O79–Ru85": 82, "C86–Ru85–O79": 58}, "imaginary_wavenumber_per_cm": 65, "bonded_neighbours_Å": {"O79": "H80 0.99, Si53 1.68", "H80": "O79 0.99", "Ru85": "C100 1.83, C96 1.92, C98 1.93, C89 2.19, C88 2.20, C87 2.30", "C86": "H90 1.08, H91 1.08, C87 1.38"}, "loewdin_charges_e": {"O79": -0.74, "H80": 0.37, "Ru85": 0.78, "C86": -0.44, "mean of all atoms": 0.04}, "gap_eV": {"r²SCAN+rVV10": 1.48, "HSE06-D3(BJ)": 1.91}, "dipole_e_Å": 0.23}, {"state": "intermediate 1", "is": "a minimum", "energy_eV": 0.18, "lengths_Å": {"H80–C86": 1.72, "Ru85–O79": 2.2, "O79–H80": 1.04, "Ru85–C86": 3.43}}, {"state": "the path's end", "is": "a minimum", "energy_eV": -0.73, "lengths_Å": {"H80–C86": 1.09, "Ru85–O79": 2.06, "O79–H80": 2.57, "Ru85–C86": 3.32}, "bonded_neighbours_Å": {"O79": "Si53 1.61, Ru85 2.06", "H80": "C86 1.09", "Ru85": "C100 1.87, C98 1.90, C96 1.91, C89 2.28, C88 2.29, C87 2.30, O79 2.06", "C86": "H80 1.09, H91 1.09, H90 1.10, C87 1.49"}, "loewdin_charges_e": {"O79": -0.82, "H80": 0.21, "Ru85": 0.85, "C86": -0.44, "mean of all atoms": 0.04}, "gap_eV": {"r²SCAN+rVV10": 1.45, "HSE06-D3(BJ)": 1.88}, "dipole_e_Å": 0.69}, {"state": "the products together on the surface", "bonded_neighbours_Å": {"O79": "Si53 1.60, Ru85 2.07", "H80": "C86 1.09", "Ru85": "C100 1.87, C96 1.91, C98 1.93, C89 2.24, C88 2.26, C87 2.28, O79 2.07", "C86": "H80 1.09, H91 1.09, H90 1.09, C87 1.50"}, "loewdin_charges_e": {"O79": -0.84, "H80": 0.21, "Ru85": 0.86, "C86": -0.46, "mean of all atoms": 0.04}, "gap_eV": {"r²SCAN+rVV10": 1.47, "HSE06-D3(BJ)": 1.88}, "dipole_e_Å": 0.73}], "vibrations_at_its_top": {"method": "r²SCAN+rVV10, harmonic, with imaginary wavenumbers written as negative", "moving_atoms": "C7H9O4Ru", "zero_point_energy_less_the_reactants_eV": -0.02, "wavenumbers_per_cm": [3716, 3701, 3214, 3177, 3174, 3113, 3095, 3091, 3086, 2103, 2037, 2017, 1552, 1492, 1465, 1405, 1320, 1066, 1041, 1017, 991, 976, 959, 910, 837, 831, 818, 814, 773, 733, 684, 618, 584, 560, 555, 543, 515, 490, 469, 457, 454, 452, 450, 416, 393, 377, 302, 288, 224, 184, 133, 122, 117, 101, 92, 88, 83, 60, 46, 30, 28, 20, -78]}, "positions_Å": {"the saddle": "Si53 10.47 6.09 15.15; O79 10.68 5.71 16.77; H80 10.23 6.32 17.41; Ru85 12.17 5.20 18.89; C86 9.85 7.29 18.96; C87 10.81 6.80 19.82; C88 12.20 7.21 19.77; C89 10.70 5.51 20.49; H90 8.85 6.88 18.97; H91 10.02 8.21 18.42; H92 12.75 7.21 20.71; H93 12.46 8.05 19.12; H94 11.18 5.43 21.46; H95 9.76 4.98 20.42; C96 13.43 5.53 17.47; O97 14.19 5.78 16.65; C98 11.65 3.41 18.40; O99 11.36 2.32 18.20; C100 13.41 4.67 20.12; O101 14.19 4.35 20.91", "the products together on the surface": "Si53 10.50 6.00 15.20; O79 10.68 5.45 16.69; H80 11.35 8.23 20.97; Ru85 11.56 5.63 18.55; C86 10.36 7.80 20.79; C87 10.22 7.28 19.39; C88 9.44 6.14 19.14; C89 11.04 7.80 18.36; H90 9.62 8.59 20.92; H91 10.16 7.03 21.54; H92 9.01 5.96 18.15; H93 8.93 5.67 19.97; H94 10.69 7.80 17.34; H95 11.74 8.59 18.61; C96 13.23 5.74 17.62; O97 14.19 5.81 17.02; C98 11.39 3.71 18.57; O99 11.28 2.58 18.52; C100 12.39 5.68 20.22; O101 12.92 5.70 21.23"}, "notes_on_the_results": {"doubts": ["O79–H80 parted between intermediate 1 and the path's end, where no saddle was located, so the saddles given are those of other parts of the step.", "At the saddle none of the step's own bonds is clearly forming or breaking: each is either well beyond a bond's length or little changed by the unstable mode, in which H91 moves most. So it's either a very loose saddle or that of another motion on the way, such as a group's turning. Values that rest on it are this path's, and a better path may lie lower."]}}, {"sort": "addition of the face's Ge–H to its tmm ligand and its Ru", "equation": "Ge–H* + Ru(tmm)(CO)₃ → Ge–Ru(CO)₃(tmm·H)*", "reacting_bonds": {"where_the_path's_search_began": "at a GeH bonded to three Si, with that group's own hydrogen", "bonds_to_form": ["H75–C86", "Ru85–Ge50"], "bonds_to_break": ["Ge50–H75"], "bonds_free_to_break_or_stay": ["Ru85–C86"]}, "outcome": "One saddle was found on the path. DFT relaxed another start to a lower form of the product than the path's end, and that gives the reaction energy. No way to it was joined.", "clusters": "A value “on a cluster” is the slab's in HSE06-D3(BJ), plus the named method's less HSE06-D3(BJ)'s on C7H16GeO3RuSi3, which is cut from each structure around the reacting atoms, with H on its 9 cut bonds. A gas is its own cluster. Those runs are the DFT code's, all-electron and scalar-relativistic, with the functionals in x2c-TZVPPall with added diffuse functions, and with no counterpoise correction. Whatever the cluster leaves out, such as most of a molecule's binding by dispersion, stays the hybrid's. As a test of the cut, the change from r²SCAN+rVV10 to HSE06-D3(BJ) in the barrier differs by 0.05 eV between cluster and slab, or 3% of that value.", "values": [{"quantity": "barrier, from the bound molecule to the highest saddle", "eV": {"r²SCAN+rVV10": 1.68, "HSE06-D3(BJ)": 1.6, "optB88-vdW": 1.61, "rev-vdW-DF2": 1.58}, "agreement": "The slab's 4 methods with dispersion span 0.10 eV, or 6% of r²SCAN+rVV10's value."}, {"quantity": "energy of the highest saddle, from the reactants apart", "eV": {"r²SCAN+rVV10": 1.05, "HSE06-D3(BJ)": 0.93, "optB88-vdW": 0.87, "rev-vdW-DF2": 1.03, "ωB97M-V on a cluster": 1.09}, "agreement": "The slab's 4 methods with dispersion agree on the sign, and span 0.18 eV, or 17% of r²SCAN+rVV10's value."}, {"quantity": "reaction energy with all the products on the surface, from the reactants apart", "eV": {"r²SCAN+rVV10": -1.58, "HSE06-D3(BJ)": -1.69, "optB88-vdW": -1.62, "rev-vdW-DF2": -1.41}, "agreement": "The slab's 4 methods with dispersion agree on the sign, and span 0.28 eV, or 18% of r²SCAN+rVV10's value."}], "states": [{"state": "the saddle", "is": "a saddle", "energy_eV": 1.05, "lengths_Å": {"H75–C86": 1.24, "Ru85–Ge50": 3.97, "Ge50–H75": 2.29, "Ru85–C86": 2.41}, "angles_deg": {"Ge50–H75–C86": 139, "Ru85–C86–H75": 59, "H75–Ge50–Ru85": 23, "C86–Ru85–Ge50": 57}, "imaginary_wavenumber_per_cm": 209, "bonded_neighbours_Å": {"Ge50": "Si47 2.44, Si42 2.44, Si53 2.46", "H75": "C86 1.24", "Ru85": "C100 1.86, C98 1.94, C96 1.95, C87 2.09, C89 2.25, C88 2.26, C86 2.41", "C86": "H91 1.09, H90 1.09, H75 1.24, C87 1.48, Ru85 2.41"}, "loewdin_charges_e": {"Ge50": -0.4, "H75": 0.14, "Ru85": 0.78, "C86": -0.41, "mean of all atoms": 0.04}, "gap_eV": {"r²SCAN+rVV10": 0.34, "HSE06-D3(BJ)": 0.89}, "dipole_e_Å": 1.1}, {"state": "the products together on the surface", "bonded_neighbours_Å": {"Ge50": "Si47 2.44, Si42 2.46, Si53 2.47, Ru85 2.65", "H75": "C86 1.09", "Ru85": "C96 1.89, C98 1.91, C100 1.91, C87 2.24, C88 2.26, C89 2.27, Ge50 2.65", "C86": "H90 1.09, H75 1.09, H91 1.09, C87 1.50"}, "loewdin_charges_e": {"Ge50": -0.24, "H75": 0.2, "Ru85": 0.72, "C86": -0.46, "mean of all atoms": 0.04}, "gap_eV": {"r²SCAN+rVV10": 1.47, "HSE06-D3(BJ)": 1.88}, "dipole_e_Å": 0.42}]}, {"sort": "loss of its CO to the gas", "equation": "Ru(tmm)(CO)₃ → Ru(tmm)(CO)₂* + CO", "reacting_bonds": {"where_the_path's_search_began": "at an OH bonded to one Si", "bonds_to_form": ["Ru85–O82"], "bonds_to_break": ["Ru85–C98"]}, "outcome": "One saddle was found on the path.", "values": [{"quantity": "barrier, from the bound molecule to the highest saddle", "eV": {"r²SCAN+rVV10": 1.69, "HSE06-D3(BJ)": 1.72, "optB88-vdW": 1.6, "rev-vdW-DF2": 1.65, "ωB97M-V": 1.58}, "agreement": "The slab's 5 methods with dispersion span 0.14 eV, or 8% of r²SCAN+rVV10's value."}, {"quantity": "energy of the highest saddle, from the reactants apart", "eV": {"r²SCAN+rVV10": 1.06, "HSE06-D3(BJ)": 1.04, "optB88-vdW": 0.87, "rev-vdW-DF2": 1.09, "ωB97M-V": 0.97}, "agreement": "The slab's 5 methods with dispersion agree on the sign, and span 0.22 eV, or 21% of r²SCAN+rVV10's value."}, {"quantity": "reaction energy with all the products on the surface, from the reactants apart", "eV": {"r²SCAN+rVV10": 0.63, "HSE06-D3(BJ)": 0.52, "optB88-vdW": 0.47, "rev-vdW-DF2": 0.71, "ωB97M-V": 0.36}, "agreement": "The slab's 5 methods with dispersion agree on the sign, and span 0.35 eV, or 56% of r²SCAN+rVV10's value."}, {"quantity": "reaction energy with the by-product in the gas, from the reactants apart", "eV": {"r²SCAN+rVV10": 0.93, "HSE06-D3(BJ)": 0.83, "optB88-vdW": 0.79, "rev-vdW-DF2": 0.98, "ωB97M-V": 0.63}, "agreement": "The slab's 5 methods with dispersion agree on the sign, and span 0.35 eV, or 38% of r²SCAN+rVV10's value."}, {"quantity": "desorption energy of the by-product, which includes the surface's relaxation afterwards, with no barrier searched for", "eV": {"r²SCAN+rVV10": 0.3, "HSE06-D3(BJ)": 0.31, "optB88-vdW": 0.32, "rev-vdW-DF2": 0.27, "ωB97M-V": 0.27}, "agreement": "The slab's 5 methods with dispersion agree on the sign, and span 0.05 eV, or 17% of r²SCAN+rVV10's value."}], "states": [{"state": "the saddle", "is": "a saddle", "energy_eV": 1.06, "lengths_Å": {"Ru85–O82": 2.63, "Ru85–C98": 2.62}, "angles_deg": {"C98–Ru85–O82": 64}, "imaginary_wavenumber_per_cm": 126, "bonded_neighbours_Å": {"O82": "H83 0.97, Si55 1.67", "Ru85": "C100 1.88, C96 1.88, C87 2.07, C88 2.14, C89 2.27, C86 2.28", "C98": "O99 1.13"}, "loewdin_charges_e": {"O82": -0.74, "Ru85": 0.74, "C98": 0.18, "mean of all atoms": 0.04}, "gap_eV": {"r²SCAN+rVV10": 1.48, "HSE06-D3(BJ)": 1.89}, "dipole_e_Å": 0.15}, {"state": "the path's end", "is": "a minimum", "energy_eV": 0.63, "lengths_Å": {"Ru85–O82": 2.26, "Ru85–C98": 3.66}, "bonded_neighbours_Å": {"O82": "H83 0.98, Si55 1.69, Ru85 2.26", "Ru85": "C100 1.86, C96 1.89, C87 2.07, C88 2.16, C89 2.24, C86 2.27, O82 2.26", "C98": "O99 1.12"}, "loewdin_charges_e": {"O82": -0.71, "Ru85": 0.76, "C98": 0.26, "mean of all atoms": 0.04}, "gap_eV": {"r²SCAN+rVV10": 1.47, "HSE06-D3(BJ)": 1.88}, "dipole_e_Å": 0.0}, {"state": "the surface after the step", "is": "a minimum", "lengths_Å": {"Ru85–O82": 2.25}, "bonded_neighbours_Å": {"O82": "H83 0.96, Si55 1.70, Ru85 2.25", "Ru85": "C100 1.86, C96 1.89, C87 2.07, C88 2.16, C89 2.24, C86 2.26, O82 2.25"}, "loewdin_charges_e": {"O82": -0.71, "Ru85": 0.76, "mean of all atoms": 0.04}, "gap_eV": {"r²SCAN+rVV10": 1.46, "HSE06-D3(BJ)": 1.87}, "band_edges_from_the_vacuum_eV": {"r²SCAN+rVV10": {"highest_filled": -5.14, "lowest_empty": -3.68}, "HSE06-D3(BJ)": {"highest_filled": -5.4, "lowest_empty": -3.52}}, "dipole_e_Å": -0.07}]}], "rates": {"about": "Rates are by transition-state theory, from each named method's energies on r²SCAN+rVV10's structures, with a value for each temperature. The spread is the range of the methods' logarithms. rev-vdW-DF2 and optB88-vdW are close kin, so their agreement shows little. Gases are ideal, with their translation, rigid rotation, symmetry number and spin. Calculated vibrations are r²SCAN+rVV10's harmonic ones, of the whole molecule and of the surface's light atoms that it engages. A small imaginary one counts as real, and any under 50 cm⁻¹ is raised to that. Estimated vibrations come from a rule of ours, which turns a gas's rigid motions into soft vibrations and is fitted to calculated ones, so their prefactors are only typical ones. On 919 calculated states, most of them outside that fit, it misses the free energy's thermal part by 12% on average (about 13-fold in a rate at 280 °C), and by far more with bulky ligands, so it's shifted to match a like calculated state where there is one. Every site is taken to cover 0.2 nm², to match the calculated one, to ignore its neighbours and to trap each molecule that strikes it while it's empty. Desorption follows from that by detailed balance. “At once” marks a constant over kT/h, about 10¹³ s⁻¹, where this theory fails and no spread is given. A reaction's rate is how fast an unreacted site is converted for good, if that were its only reaction. A product can fall back until its by-product leaves, or until a further step uses it up, which is assumed to take a second. Only the time that a site spends unreacted is counted, so a rate can exceed that step's. The rate includes the wait for a molecule, so it can't exceed the collisions, and methods that all reach that limit may still differ on the barrier. Tunnelling, other conformers and a weakly bound molecule's free gliding are left out, so the spread isn't the whole error. These are single steps on an ideal face, and not rates of growth.", "celsius": [150, 250, 350, 450], "gas_pressure_Pa": 10, "log10_collisions_with_a_site_per_second": [4.2, 4.2, 4.1, 4.1], "the_whole_molecule": {"vibrations": "calculated", "entropy_of_adsorption_J_per_mol_K_at_250_C_and_1_bar": -183, "desorption": {"log10_prefactor_per_second_at_250_C": 17.5, "arrhenius_activation_energy_eV_at_250_C": {"r²SCAN+rVV10": 0.51, "optB88-vdW": 0.62, "HSE06-D3(BJ)": 0.56, "ωB97M-V": 0.5}, "log10_rate_constant_per_second": {"r²SCAN+rVV10": [11.4, 12.6, "at once", "at once"], "rev-vdW-DF2": [12.2, "at once", "at once", "at once"], "optB88-vdW": [10.1, 11.6, 12.5, 13.2], "HSE06-D3(BJ)": [10.8, 12.1, 13.0, "at once"], "ωB97M-V": [11.6, 12.7, "at once", "at once"], "spread": [2.1, null, null, null]}}, "log10_share_of_sites_taken_if_it_did_not_react": {"r²SCAN+rVV10": [-7.2, -8.4, -9.2, -9.8], "rev-vdW-DF2": [-8.0, -9.1, -9.8, -10.3], "optB88-vdW": [-5.9, -7.4, -8.4, -9.1], "HSE06-D3(BJ)": [-6.6, -8.0, -8.9, -9.5], "ωB97M-V": [-7.4, -8.6, -9.4, -9.9], "spread": [2.1, 1.7, 1.4, 1.2]}}, "reactions": [{"equation": "O–H* + Ru(tmm)(CO)₃ → O–Ru(CO)₃(tmm·H)*", "note": "By r²SCAN+rVV10 at 350 °C its product mostly falls back, so its rate rests on the assumed further step, and would be higher if that is quicker.", "vibrations": "calculated", "over_its_transition_state_from_the_bound_molecule": {"log10_prefactor_per_second_at_250_C": 12.0, "arrhenius_activation_energy_eV_at_250_C": {"r²SCAN+rVV10": 0.96, "rev-vdW-DF2": 0.95, "optB88-vdW": 0.91, "HSE06-D3(BJ)": 1.05, "ωB97M-V": 1.16}, "log10_rate_constant_per_second": {"r²SCAN+rVV10": [0.6, 2.8, 4.2, 5.3], "rev-vdW-DF2": [0.7, 2.9, 4.4, 5.4], "optB88-vdW": [1.2, 3.2, 4.6, 5.7], "HSE06-D3(BJ)": [-0.5, 1.9, 3.5, 4.7], "ωB97M-V": [-1.8, 0.9, 2.7, 4.0], "spread": [3.0, 2.3, 1.9, 1.7]}}, "log10_reverse_rate_constant_per_second": {"r²SCAN+rVV10": [-2.7, 0.2, 2.2, 3.6], "rev-vdW-DF2": [-1.4, 1.2, 3.0, 4.3], "optB88-vdW": [-1.9, 0.8, 2.7, 4.1], "HSE06-D3(BJ)": [-2.7, 0.2, 2.2, 3.6], "ωB97M-V": [-5.6, -2.2, 0.2, 1.9], "spread": [4.2, 3.4, 2.8, 2.4]}, "log10_rate_of_first_reaching_its_product_per_site_per_second": {"r²SCAN+rVV10": [-6.6, -5.7, -5.0, -4.5], "rev-vdW-DF2": [-7.3, -6.2, -5.5, -4.9], "optB88-vdW": [-4.7, -4.1, -3.7, -3.4], "HSE06-D3(BJ)": [-7.1, -6.1, -5.3, -4.8], "ωB97M-V": [-9.1, -7.7, -6.7, -6.0], "spread": [4.4, 3.6, 3.0, 2.6]}, "log10_rate_per_site_per_second_if_it_were_the_only_reaction": {"r²SCAN+rVV10": [-6.6, -6.1, -7.2, -8.1], "rev-vdW-DF2": [-7.3, -7.5, -8.5, -9.2], "optB88-vdW": [-4.7, -5.0, -6.4, -7.5], "HSE06-D3(BJ)": [-7.1, -6.5, -7.5, -8.4], "ωB97M-V": [-9.1, -7.7, -7.1, -7.9], "spread": [4.4, 2.7, 2.1, 1.7]}}, {"equation": "Ge–H* + Ru(tmm)(CO)₃ → Ge–Ru(CO)₃(tmm·H)*", "vibrations": "calculated", "over_its_transition_state_from_the_bound_molecule": {"log10_prefactor_per_second_at_250_C": 12.8, "log10_rate_constant_per_second": {"r²SCAN+rVV10": [-7.1, -3.3, -0.7, 1.2], "rev-vdW-DF2": [-6.0, -2.4, 0.0, 1.8], "optB88-vdW": [-6.3, -2.6, -0.2, 1.6], "HSE06-D3(BJ)": [-6.2, -2.6, -0.1, 1.7], "spread": [1.1, 0.9, 0.7, 0.6]}}, "log10_rate_per_site_per_second_if_it_were_the_only_reaction": {"r²SCAN+rVV10": [-14.3, -11.7, -9.9, -8.7], "rev-vdW-DF2": [-14.0, -11.5, -9.8, -8.5], "optB88-vdW": [-12.2, -10.0, -8.5, -7.4], "HSE06-D3(BJ)": [-12.8, -10.6, -9.0, -7.8], "spread": [2.1, 1.7, 1.4, 1.3]}}, {"equation": "Ru(tmm)(CO)₃ → Ru(tmm)(CO)₂* + CO", "vibrations": "calculated and estimated", "over_its_transition_state_from_the_bound_molecule": {"log10_prefactor_per_second_at_250_C": 12.0, "log10_rate_constant_per_second": {"r²SCAN+rVV10": [-7.5, -3.8, -1.2, 0.6], "rev-vdW-DF2": [-7.0, -3.4, -0.9, 0.9], "optB88-vdW": [-6.5, -2.9, -0.5, 1.2], "HSE06-D3(BJ)": [-7.8, -4.0, -1.5, 0.4], "ωB97M-V": [-6.2, -2.8, -0.4, 1.3], "spread": [1.6, 1.2, 1.1, 0.9]}}, "log10_rate_per_site_per_second_if_it_were_the_only_reaction": {"r²SCAN+rVV10": [-14.7, -12.2, -10.5, -9.2], "rev-vdW-DF2": [-15.0, -12.5, -10.7, -9.4], "optB88-vdW": [-12.4, -10.3, -8.9, -7.9], "HSE06-D3(BJ)": [-14.4, -12.0, -10.3, -9.1], "ωB97M-V": [-13.6, -11.3, -9.7, -8.6], "spread": [2.6, 2.2, 1.8, 1.5]}}]}, "run_times": ["placing of the adsorbate's starts, by geometry alone: 3 s on 4 vCPUs (Intel Xeon).", "relaxations with a learned potential, and not DFT, 2 runs (101 atoms): 2 to 55 s each on one shared H100.", "anneals by molecular dynamics, and relaxations with a learned potential, and not DFT, 5 runs (99 to 101 atoms): 32 to 91 s each on one shared H100.", "search for poses with the learned potential PET-MAD-S 1.6.0 and D3 (101 atoms): 1,387 s on 16 vCPUs (AMD EPYC).", "r²SCAN+rVV10 relaxation, with the learned potential PET-MAD choosing the steps, 19 runs (84 to 101 atoms): 70 to 801 s each on 16 vCPUs (AMD EPYC, Intel Xeon).", "r²SCAN+rVV10 single point, with a search for lower electronic states, 28 runs (84 to 101 atoms): 89 to 833 s each on 16 vCPUs (AMD EPYC, Intel Xeon).", "r²SCAN+rVV10 relaxation of a molecule in the DFT code, with the learned potential PET-MAD choosing the steps, 2 runs (2 to 17 atoms): 22 to 42 s each on 8 vCPUs (AMD EPYC, Intel Xeon).", "r²SCAN+rVV10 single point of a molecule in the DFT code, with a search for lower electronic states, 2 runs (2 to 17 atoms): 13 to 45 s each on 8 vCPUs (AMD EPYC).", "search for the step's paths with the learned potential PET-MAD and D3(BJ), 3 runs (101 atoms): 1,186 to 4,164 s each on 16 vCPUs (AMD EPYC, Intel Xeon).", "first guesses at the step's saddles with the learned potential PET-MAD and D3(BJ), 3 runs (101 atoms): 257 to 408 s each on 16 vCPUs (AMD EPYC).", "searches for saddles and their ends with a learned potential, and not DFT, 9 runs (101 atoms): 20 to 277 s each on one shared H100.", "turning groups about their bonds, with no energies, 3 runs: 2 to 4 s each on 4 vCPUs (AMD EPYC).", "checks of the proposed structures with the learned potential PET-MAD and D3(BJ), 3 runs (101 atoms): 171 to 244 s each on 8 vCPUs (AMD EPYC).", "r²SCAN+rVV10 search for saddles and their ends in the DFT code, with the learned potential PET-MAD choosing the steps, 3 runs (101 atoms): 3,382 to 13,194 s each on 32 vCPUs (AMD EPYC, Intel Xeon).", "r²SCAN+rVV10 search for saddles and their ends in the DFT code, with the learned potential PET-MAD choosing the steps, 4 runs (101 atoms): 2,594 to 11,239 s each on 16 vCPUs (AMD EPYC, Intel Xeon).", "rev-vdW-DF2 single point, with a search for lower electronic states, 5 runs (84 to 101 atoms): 80 to 242 s each on 16 vCPUs (AMD EPYC, Intel Xeon).", "optB88-vdW single point, with a search for lower electronic states, 5 runs (84 to 101 atoms): 64 to 224 s each on 16 vCPUs (AMD EPYC, Intel Xeon).", "HSE06-D3(BJ) single point, with a search for lower electronic states, 5 runs (84 to 101 atoms): 632 to 1,664 s each on 16 vCPUs (AMD EPYC, Intel Xeon).", "a run of the DFT code that needed more memory, 8 runs (99 to 101 atoms): 1,109 to 4,701 s each on 16 vCPUs (AMD EPYC, Intel Xeon).", "ωB97M-V single point, with a search for lower electronic states, 4 runs (101 atoms): 1,504 to 4,890 s each on 32 vCPUs (AMD EPYC, Intel Xeon).", "rev-vdW-DF2 single point of a molecule in the DFT code, with a search for lower electronic states, 2 runs (2 to 17 atoms): 12 to 36 s each on 8 vCPUs (AMD EPYC).", "optB88-vdW single point of a molecule in the DFT code, with a search for lower electronic states, 2 runs (2 to 17 atoms): 10 to 38 s each on 8 vCPUs (AMD EPYC).", "HSE06-D3(BJ) single point of a molecule in the DFT code, with a search for lower electronic states (17 atoms): 16 s on one H200.", "ωB97M-V single point of a molecule in the DFT code, with a search for lower electronic states (17 atoms): 24 s on one H200.", "ωB97M-V single point, with a search for lower electronic states (84 atoms): 3,094 s on 16 vCPUs (Intel Xeon).", "rev-vdW-DF2 single points on 4 structures in the DFT code, with a search for lower electronic states, 2 runs (101 atoms): 350 to 2,050 s each on 16 vCPUs (AMD EPYC, Intel Xeon).", "optB88-vdW single points on 4 structures in the DFT code, with a search for lower electronic states, 2 runs (101 atoms): 1,054 to 1,097 s each on 16 vCPUs (Intel Xeon).", "HSE06-D3(BJ) single points on 4 structures in the DFT code, with a search for lower electronic states (101 atoms): 4,435 s on 32 vCPUs (Intel Xeon).", "ωB97M-V single points on 4 structures in the DFT code, with a search for lower electronic states, 2 runs (101 atoms): 16,183 to 17,843 s each on 32 vCPUs (Intel Xeon).", "rev-vdW-DF2 single points on 3 structures in the DFT code, with a search for lower electronic states, 2 runs (101 atoms): 552 to 779 s each on 16 vCPUs (AMD EPYC, Intel Xeon).", "optB88-vdW single points on 3 structures in the DFT code, with a search for lower electronic states, 2 runs (101 atoms): 501 to 552 s each on 16 vCPUs (Intel Xeon).", "HSE06-D3(BJ) single points on 3 structures in the DFT code, with a search for lower electronic states, 2 runs (101 atoms): 2,932 to 4,979 s each on 16 vCPUs (AMD EPYC, Intel Xeon).", "ωB97M-V single points on 3 structures in the DFT code, with a search for lower electronic states (101 atoms): 10,880 s on 32 vCPUs (Intel Xeon).", "HSE06-D3(BJ) single point of a molecule in the DFT code, with a search for lower electronic states (2 atoms): 11 s on 8 vCPUs (AMD EPYC).", "ωB97M-V single point of a molecule in the DFT code, with a search for lower electronic states (2 atoms): 27 s on 8 vCPUs (AMD EPYC).", "HSE06-D3(BJ) single points on 4 structures in the DFT code, with a search for lower electronic states (101 atoms): 8,608 s on 16 vCPUs (Intel Xeon).", "r²SCAN+rVV10 force constants by finite differences in the DFT code, 21 runs (84 to 101 atoms): 198 to 2,475 s each on 16 vCPUs (AMD EPYC, Intel Xeon).", "r²SCAN+rVV10 force constants by finite differences in the DFT code (17 atoms): 810 s on 8 vCPUs (AMD EPYC).", "single points of a molecule or a capped cluster in HSE06-D3(BJ), ωB97M-V, r²SCAN+rVV10, in a triple-zeta basis, in the DFT code, 5 runs (14 to 31 atoms): 7 to 67 s each on 8 vCPUs (AMD EPYC)."]}